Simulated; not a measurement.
{"material": "amorphous Ga₀.₉In₀.₁O₁.₅ on 4H-SiC", "family": "amorphous insulators on GaN and silicon carbide", "design": {"channel": "4H-SiC", "host": "Ga", "guest": "In", "share": 0.1, "nitrogen": 0}, "what": "one cell of amorphous Ga₀.₉In₀.₁O₁.₅", "formula": "Ga45In5O75", "method": "Quenched from the melt with the learned potential PET-MAD, which also gave the vibrations, and relaxed with its cell in r²SCAN (our DFT code). The gap with vibrations is from one snapshot, so its difference from the gap at rest is noisy. A gap is at Γ. It passes over one filled level for every 20 anions, and up to as many empty ones that are spread over fewer than ten atoms. The optical permittivity is from r²SCAN in VASP.", "check_against_measurements": {"summary": "Barriers for holes were compared with 18 photoemission values from three groups, mostly of simple oxides on GaN. A change of insulator within one group's values was 0.63 eV off, against 1.03 eV for predicting no change, but among the metal oxides alone it was hardly better than predicting no change. Barriers for electrons failed the same check (1.6 eV off, no better than no change), and oxynitrides, the interface's own dipole and the other properties are unchecked.", "properties": {"barrier for holes": {"bar": "missed, with an error in a change of 0.63 eV, where 0.5 was allowed and predicting no change gives 1.03", "least_change_taken_as_resolved": "0.65 eV"}}, "failed": {"barrier for electrons": "an error in a change of 1.63 eV, against a bar of 0.50 and 1.60 for predicting no change"}}, "known_limit": "Against 12 measured cases on GaN and SiC, ten of this method's conduction edges were within about 0.8 eV, as often high as low. MgO's was about 3 eV too low, and that of an oxide of Al and Ti 1.5 eV too high. So a change in the barrier for electrons between insulators was no better than predicting none.", "caveats": ["By our own rule, a cell is partly crystallised if its cations' strongest Bragg peak is over half a perfect crystal's. Glassy ones have 0.15 to 0.4 of it, and some lie between.", "The hybrid's gaps of these glasses can miss those of real films by about 2 eV either way. Silica's is 9.9 eV against a measured 8.9 (Afanas'ev and Stesmans, 2000), and MgO's barriers on GaN are 2.3 eV for holes and 0.1 for electrons, against a measured 1.2 and 2.8 (Supardan and colleagues, 2019)."], "quench_ps": 14.4, "partly_crystallised": false, "density_g_cm3": 5.378, "optical_permittivity_zz": 3.684, "gap_ev": {"r2scan": 2.245, "hse06": 3.365, "dielectric_dependent_pbe0": 4.308, "dielectric_dependent_pbe0_with_vibrations": 4.123}, "cations": {"Ga": {"anions_around": 4.6, "median_bond_angstrom": 1.895}, "In": {"anions_around": 4.8, "median_bond_angstrom": 2.138}}, "largest_force_left_ev_angstrom": 0.03, "structure_from_learned_potential": {"lattice_angstrom": [[11.514, 0.0, 0.0], [0.0, 11.514, 0.0], [0.0, 0.0, 11.514]], "sites_fractional": [["O", 0.2765, 0.8371, 0.1367], ["O", 0.8526, 0.8372, 0.2288], ["In", 0.6211, 0.1376, 0.0933], ["O", 0.9611, 0.1082, 0.906], ["Ga", 0.9012, 0.6841, 0.2508], ["O", 0.0189, 0.1153, 0.3313], ["O", 0.7806, 0.2031, 0.9877], ["Ga", 0.6339, 0.7455, 0.8905], ["Ga", 0.7534, 0.6382, 0.6905], ["O", 0.4822, 0.1501, 0.4647], ["O", 0.2195, 0.2429, 0.4705], ["O", 0.1574, 0.432, 0.7848], ["Ga", 0.1089, 0.5272, 0.631], ["Ga", 0.9976, 0.7493, 0.5946], ["O", 0.3363, 0.6367, 0.7901], ["Ga", 0.7955, 0.0697, 0.8836], ["O", 0.3732, 0.028, 0.8767], ["In", 0.0561, 0.2588, 0.5684], ["O", 0.5107, 0.0647, 0.7107], ["Ga", 0.3724, 0.2613, 0.5081], ["O", 0.8795, 0.2914, 0.183], ["O", 0.2721, 0.7729, 0.4139], ["O", 0.2019, 0.1554, 0.2094], ["Ga", 0.158, 0.6623, 0.3607], ["O", 0.6895, 0.9993, 0.1887], ["O", 0.2102, 0.7035, 0.9556], ["Ga", 0.4721, 0.604, 0.712], ["O", 0.2652, 0.8477, 0.693], ["O", 0.5744, 0.296, 0.0122], ["O", 0.4132, 0.4004, 0.1537], ["O", 0.8984, 0.8598, 0.6841], ["Ga", 0.3169, 0.4067, 0.7266], ["Ga", 0.9189, 0.8228, 0.8465], ["O", 0.8085, 0.3902, 0.3831], ["O", 0.0159, 0.3187, 0.4007], ["O", 0.4715, 0.8817, 0.5494], ["Ga", 0.8547, 0.9972, 0.6069], ["Ga", 0.3372, 0.7927, 0.5628], ["O", 0.6092, 0.6218, 0.7857], ["O", 0.3156, 0.2278, 0.0062], ["Ga", 0.6992, 0.328, 0.9153], ["O", 0.3938, 0.4339, 0.8745], ["Ga", 0.322, 0.5734, 0.937], ["In", 0.6585, 0.7017, 0.4155], ["O", 0.8548, 0.566, 0.15], ["O", 0.8815, 0.9274, 0.4504], ["Ga", 0.6241, 0.3866, 0.6462], ["O", 0.6749, 0.7394, 0.5867], ["Ga", 0.8746, 0.9061, 0.0862], ["O", 0.4121, 0.6172, 0.0638], ["Ga", 0.6149, 0.8823, 0.6218], ["O", 0.9862, 0.4221, 0.6032], ["Ga", 0.8616, 0.4993, 0.5019], ["Ga", 0.8928, 0.2356, 0.3365], ["O", 0.1794, 0.0878, 0.7612], ["O", 0.2196, 0.4812, 0.0292], ["O", 0.0897, 0.669, 0.7108], ["O", 0.0913, 0.8746, 0.5378], ["O", 0.8884, 0.6322, 0.6013], ["O", 0.1727, 0.0326, 0.0316], ["O", 0.8009, 0.1029, 0.7277], ["Ga", 0.8035, 0.4332, 0.2262], ["Ga", 0.6497, 0.1424, 0.6771], ["O", 0.5161, 0.785, 0.1817], ["O", 0.9687, 0.7905, 0.0187], ["O", 0.293, 0.0414, 0.5757], ["Ga", 0.5436, 0.9307, 0.235], ["Ga", 0.0309, 0.9827, 0.4268], ["O", 0.174, 0.3699, 0.2205], ["O", 0.8193, 0.6905, 0.8386], ["O", 0.4409, 0.3702, 0.4059], ["Ga", 0.3332, 0.0629, 0.0288], ["In", 0.3937, 0.5353, 0.4561], ["O", 0.4775, 0.454, 0.648], ["Ga", 0.5247, 0.9697, 0.8587], ["Ga", 0.4042, 0.7824, 0.0654], ["Ga", 0.1951, 0.7506, 0.8006], ["O", 0.4651, 0.0314, 0.1116], ["O", 0.5931, 0.2267, 0.2636], ["O", 0.6909, 0.0114, 0.5677], ["O", 0.4049, 0.9652, 0.3265], ["In", 0.5767, 0.6153, 0.1568], ["O", 0.0022, 0.5677, 0.9704], ["O", 0.6468, 0.4515, 0.1913], ["Ga", 0.7746, 0.9586, 0.3308], ["Ga", 0.1566, 0.9736, 0.6472], ["O", 0.7985, 0.4441, 0.9213], ["Ga", 0.1443, 0.2518, 0.3304], ["Ga", 0.3481, 0.102, 0.7287], ["O", 0.0738, 0.6285, 0.4867], ["O", 0.0597, 0.2985, 0.0049], ["O", 0.6331, 0.0638, 0.9243], ["Ga", 0.2791, 0.4844, 0.1822], ["O", 0.5376, 0.5915, 0.3441], ["O", 0.279, 0.5688, 0.3137], ["O", 0.6896, 0.6713, 0.0225], ["O", 0.7256, 0.4977, 0.6026], ["O", 0.6394, 0.8759, 0.3663], ["O", 0.0659, 0.6753, 0.2231], ["O", 0.6299, 0.8687, 0.7802], ["O", 0.8153, 0.9172, 0.9367], ["Ga", 0.4168, 0.0101, 0.4788], ["Ga", 0.9299, 0.2035, 0.0449], ["Ga", 0.1897, 0.2705, 0.0945], ["O", 0.0778, 0.8794, 0.8274], ["Ga", 0.0824, 0.6863, 0.0534], ["O", 0.9439, 0.0498, 0.1249], ["O", 0.3531, 0.2574, 0.6718], ["O", 0.8225, 0.6268, 0.3778], ["O", 0.0124, 0.0814, 0.578], ["O", 0.7797, 0.1259, 0.3771], ["O", 0.1263, 0.9264, 0.2984], ["O", 0.429, 0.6652, 0.571], ["Ga", 0.4273, 0.3418, 0.9991], ["Ga", 0.0929, 0.0377, 0.1865], ["O", 0.6436, 0.2888, 0.7716], ["O", 0.6567, 0.2565, 0.5558], ["Ga", 0.0884, 0.4413, 0.9294], ["Ga", 0.6358, 0.1869, 0.4139], ["Ga", 0.2798, 0.8752, 0.2879], ["Ga", 0.0971, 0.0304, 0.889], ["Ga", 0.8309, 0.5859, 0.9793], ["Ga", 0.5272, 0.3703, 0.2647], ["O", 0.4908, 0.821, 0.9371], ["O", 0.2574, 0.475, 0.5863]]}, "structure_after_r2scan": {"lattice_angstrom": [[11.492, 0.186, 0.15], [0.186, 11.688, 0.16], [0.15, 0.16, 11.298]], "sites_fractional": [["O", 0.2981, 0.887, 0.1164], ["O", 0.8581, 0.8319, 0.232], ["In", 0.6244, 0.1383, 0.0902], ["O", 0.9561, 0.1238, 0.8964], ["Ga", 0.9011, 0.6787, 0.2529], ["O", 0.0193, 0.1042, 0.327], ["O", 0.7769, 0.2075, 0.9892], ["Ga", 0.6411, 0.7504, 0.8859], ["Ga", 0.7543, 0.6391, 0.6903], ["O", 0.4795, 0.1484, 0.4645], ["O", 0.2224, 0.2435, 0.476], ["O", 0.1574, 0.4332, 0.7893], ["Ga", 0.1069, 0.527, 0.6388], ["Ga", 0.9992, 0.7469, 0.5943], ["O", 0.3373, 0.6383, 0.7948], ["Ga", 0.7963, 0.08, 0.8786], ["O", 0.3683, 0.0221, 0.8782], ["In", 0.063, 0.2489, 0.5881], ["O", 0.5066, 0.0722, 0.7087], ["Ga", 0.374, 0.2643, 0.5095], ["O", 0.8799, 0.2902, 0.1847], ["O", 0.2822, 0.7676, 0.3995], ["O", 0.2124, 0.1294, 0.2201], ["Ga", 0.1603, 0.6678, 0.356], ["O", 0.7064, 0.9902, 0.1732], ["O", 0.2065, 0.7122, 0.9603], ["Ga", 0.4739, 0.6061, 0.7126], ["O", 0.2685, 0.8454, 0.6895], ["O", 0.5728, 0.3019, 0.0165], ["O", 0.4055, 0.4001, 0.156], ["O", 0.8988, 0.8577, 0.6819], ["Ga", 0.3191, 0.4096, 0.7303], ["Ga", 0.9178, 0.8272, 0.8463], ["O", 0.8158, 0.391, 0.3872], ["O", 0.0137, 0.293, 0.4159], ["O", 0.4723, 0.8833, 0.5504], ["Ga", 0.8529, 0.9964, 0.604], ["Ga", 0.3408, 0.7934, 0.5542], ["O", 0.6088, 0.6288, 0.785], ["O", 0.3253, 0.2155, 0.0121], ["Ga", 0.6971, 0.3352, 0.9159], ["O", 0.3836, 0.4346, 0.8828], ["Ga", 0.3188, 0.5767, 0.9471], ["In", 0.654, 0.7028, 0.4155], ["O", 0.8524, 0.5649, 0.1532], ["O", 0.8839, 0.9248, 0.4506], ["Ga", 0.6266, 0.3885, 0.6409], ["O", 0.6833, 0.7457, 0.5832], ["Ga", 0.8609, 0.9107, 0.0874], ["O", 0.4141, 0.6283, 0.0611], ["Ga", 0.6176, 0.8865, 0.6153], ["O", 0.9945, 0.4193, 0.6046], ["Ga", 0.8665, 0.4984, 0.5055], ["Ga", 0.8911, 0.2328, 0.3421], ["O", 0.1721, 0.1042, 0.7542], ["O", 0.2069, 0.4955, 0.0408], ["O", 0.091, 0.6711, 0.7165], ["O", 0.0992, 0.8694, 0.5377], ["O", 0.8956, 0.6256, 0.6102], ["O", 0.1641, 0.0577, 0.0274], ["O", 0.8, 0.1057, 0.7177], ["Ga", 0.802, 0.4314, 0.2282], ["Ga", 0.6453, 0.1474, 0.6795], ["O", 0.5124, 0.7853, 0.1861], ["O", 0.9621, 0.7912, 0.0121], ["O", 0.2888, 0.0413, 0.5799], ["Ga", 0.5488, 0.9286, 0.2295], ["Ga", 0.0342, 0.9741, 0.4279], ["O", 0.1661, 0.3412, 0.2189], ["O", 0.8137, 0.6979, 0.84], ["O", 0.4432, 0.3723, 0.407], ["Ga", 0.3352, 0.0436, 0.0388], ["In", 0.3925, 0.5367, 0.456], ["O", 0.4793, 0.4577, 0.6537], ["Ga", 0.5281, 0.9768, 0.8546], ["Ga", 0.4115, 0.7877, 0.0601], ["Ga", 0.1995, 0.749, 0.7985], ["O", 0.4792, 0.033, 0.113], ["O", 0.5934, 0.2192, 0.2622], ["O", 0.6881, 0.0175, 0.5607], ["O", 0.4055, 0.9661, 0.3279], ["In", 0.5717, 0.6125, 0.1595], ["O", 0.996, 0.5663, 0.9658], ["O", 0.6443, 0.448, 0.1951], ["Ga", 0.7793, 0.9554, 0.3286], ["Ga", 0.1508, 0.97, 0.6538], ["O", 0.794, 0.4485, 0.9216], ["Ga", 0.144, 0.2281, 0.3384], ["Ga", 0.3414, 0.1054, 0.7305], ["O", 0.0759, 0.6348, 0.4867], ["O", 0.0618, 0.2941, 0.0068], ["O", 0.6317, 0.0756, 0.9131], ["Ga", 0.2587, 0.4618, 0.1938], ["O", 0.5372, 0.5972, 0.3468], ["O", 0.2695, 0.5558, 0.3157], ["O", 0.686, 0.6716, 0.0256], ["O", 0.7258, 0.5008, 0.602], ["O", 0.641, 0.8793, 0.3633], ["O", 0.0654, 0.6702, 0.2188], ["O", 0.6386, 0.8777, 0.775], ["O", 0.8166, 0.9286, 0.9312], ["Ga", 0.4131, 0.0128, 0.4802], ["Ga", 0.9268, 0.2045, 0.0447], ["Ga", 0.188, 0.2376, 0.0934], ["O", 0.0796, 0.8968, 0.8169], ["Ga", 0.0727, 0.679, 0.0473], ["O", 0.941, 0.0471, 0.1194], ["O", 0.3534, 0.2616, 0.676], ["O", 0.8227, 0.6251, 0.3849], ["O", 0.0137, 0.0722, 0.5797], ["O", 0.7804, 0.1212, 0.3702], ["O", 0.1241, 0.9107, 0.2908], ["O", 0.4344, 0.666, 0.5663], ["Ga", 0.422, 0.3359, 0.0033], ["Ga", 0.0871, 0.0308, 0.1851], ["O", 0.6476, 0.2928, 0.771], ["O", 0.65, 0.2585, 0.5515], ["Ga", 0.0888, 0.4389, 0.9384], ["Ga", 0.6346, 0.1758, 0.4167], ["Ga", 0.2845, 0.8848, 0.2811], ["Ga", 0.0918, 0.0426, 0.8848], ["Ga", 0.8264, 0.5862, 0.9795], ["Ga", 0.5249, 0.3611, 0.2596], ["O", 0.5008, 0.8299, 0.9339], ["O", 0.2602, 0.4824, 0.5894]]}, "run_times": ["r²SCAN and HSE06 on the channel's crystal in our DFT code (8 atoms): 8 s on 16 vCPUs (Intel Xeon).", "melt, quench and vibrations of the glass with PET-MAD, 6 runs (125 atoms): 2,489 to 2,679 s each on 4 vCPUs (AMD EPYC).", "r²SCAN relaxation of the glass in our DFT code, 6 runs (125 atoms): 216 to 1,384 s each on 16 vCPUs (AMD EPYC, Intel Xeon).", "levels of the glass in our DFT code, once with HSE06 and twice with dielectric-dependent PBE0, 6 runs (125 atoms): 397 to 1,315 s each on 16 vCPUs (AMD EPYC, Intel Xeon).", "melt and quench of the insulator on the channel with PET-MAD, 10 runs (295 atoms): 1,410 to 2,205 s each on 16 vCPUs (AMD EPYC).", "r²SCAN relaxation of the stack in our DFT code, 10 runs (391 atoms): 212 to 518 s each on 16 vCPUs (Intel Xeon)."]}